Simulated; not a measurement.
{"formula": "YNi2Si2", "space_group": "I4/mmm", "property": "surface energy and work function", "of": {"face": "(1 0 1)", "terminations": ["Y, with Ni at 0.91 Å beneath it as cut", "Ni, with Si at 0.45 Å beneath it as cut"]}, "method": {"name": "r²SCAN on a slab", "program": "dft", "known_error": "In our r²SCAN tests, work functions were 0.2 eV too low on average and up to 0.7 (37 faces of 16 crystals), and five elements' mean surface energies within 21% of measurement; compounds' are untested."}, "notes": ["The slab has no spin, so any moment that Ni would take up at the face is left out.", "The surface stress is rough: in our test on one face of a metal, it went from 0.8 to 1.9 N/m with the mesh and the thickness.", "The cut breaks 19.7 Y–Ni (3.09 Å), 19.7 Y–Si (3.04 Å), 9.9 Ni–Ni (2.79 Å) and 9.9 Ni–Si (2.29 Å) bonds per nm², for the two new faces together.", "The slab's two sides differ, so its energy and stress are their means, and any pair of numbers is in the order of the terminations.", "The slab is bare and stoichiometric. A learned potential (PET-OMat) chose its cut and starting positions, from which r²SCAN relaxed it, with its middle held. A reconstruction may have been missed, and no other thickness was tried."], "values": {"mean_surface_energy_J_per_m2": 1.98, "work_function_eV": [2.41, 4.92], "mean_tensile_surface_stress_averaged_over_directions_N_per_m": 0.8, "outer_atoms_move_out_from_slab_middle_A": [{"Y": -0.21}, {"Ni": -0.32}]}, "structure": {"cell": {"a": 3.946, "c": 9.499}, "sites": [["Y", "2a", 0, 0, 0], ["Ni", "4d", 0, 0.5, 0.25], ["Si", "4e", 0, 0, 0.3719]], "relaxed_in": "r²SCAN", "starting_structure": "a measured one from the Crystallography Open Database", "slab": {"atoms": 20, "thickness_A": 14.6, "surface_cell": {"a": 3.95, "b": 5.51, "gamma": 111.0}}}, "ground_state": {"method": "r²SCAN", "program": "dft", "energy_above_hull_meV_per_atom": 0, "magnetic_order": "none"}, "notes_on_the_results": {"notes": ["Another cut of this face gives 1.97 J/m²."]}, "run_times": {"this_property": ["The learned potential PET-OMat, first guess at the structure, which DFT may not use (5 atoms): 10 s on 4 vCPUs (Intel Xeon).", "The learned potential PET-OMat, screening and relaxations of candidate slabs, 3 runs (at most 112 atoms): from 29 s (1 face) to 2.1 min (13 faces) on 16 vCPUs (AMD EPYC), summing to 3.2 min.", "r²SCAN relaxation in a fixed cell, 2 runs (cell with vacuum): 22 s (15 atoms, 100 k-points, 5 steps) and 3.0 min (30 atoms, 50 k-points, 4 steps) on 4 vCPUs.", "r²SCAN relaxation in a fixed cell, 2 runs (cell with vacuum): 34 s (20 atoms, 100 k-points, 4 steps) and 52 s (40 atoms, 40 k-points, 5 steps) on 16 vCPUs (AMD EPYC).", "r²SCAN single point, 5 runs: from 9 s (5 atoms, 14×14×14 k-mesh) to 3.1 min (30 atoms, 98 k-points, cell with vacuum) on 4 vCPUs, summing to 6.5 min.", "r²SCAN single point, 3 runs: from 28 s (10 atoms, 1,512 k-points) to 56 s (40 atoms, 84 k-points, cell with vacuum) on 16 vCPUs (AMD EPYC), summing to 2.2 min.", "Together these used 2.5 vCPU-hours.", "These runs were for 4 cuts of its faces together."]}}